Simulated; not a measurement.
{"formula": "Cs2Pt3USe6", "space_group": "Fmmm", "property": "magnetic ordering temperature, exchange couplings and magnons", "method": {"name": "r²SCAN+rVV10 fit to collinear orders' energies, with a classical Monte Carlo", "program": "The DFT code and UppASD 6.0.2", "known_error": "Our tests had too few crystals with such spins to give its error."}, "notes": ["These values belong to the calculated collinear order, which may well not be the real one, and another order would have others.", "The couplings are from the energies of collinear orders, with the relaxed crystal held. 11 runs were made, in cells of up to 48 atoms. The k-meshes have 18 to 32 points.", "The Curie–Weiss temperature is much rougher than an ordering temperature, and can have the wrong sign where couplings compete.", "With the same couplings, quantum spins S would have mean-field and Curie–Weiss temperatures (S + 1)/S times as large as these classical ones.", "The remaining notes are on the crystal's structure and ground state.", "A partly filled 5f shell has several states in r²SCAN, and a calculation can end in one that is up to 0.1 eV per atom above the lowest, with another gap and another ranking of the magnetic orders.", "The ground state's moments on uranium are the spins alone, without the orbital moments that spin–orbit coupling brings. The real moments on uranium, and their order, may be quite different, or they may vanish.", "r²SCAN puts the filled 5f levels of uranium too high and the empty ones too low, so the real gap may be much wider than r²SCAN's.", "r²SCAN+rVV10 can choose the wrong magnetic order, or give one to a crystal that really has none."], "caution": "Some of these results are doubtful; see the notes after them.", "structure": {"cell": {"a": 10.106, "b": 15.452, "c": 17.65}, "sites": [["Cs", "8f", 0.25, 0.25, 0.25], ["Cs", "8h", 0, 0.1857, 0], ["Pt", "8g", 0.3333, 0, 0], ["Pt", "16n", 0.1669, 0, 0.1618], ["U", "8i", 0, 0, 0.3324], ["Se", "16m", 0, 0.1086, 0.1994], ["Se", "32p", 0.191, 0.1105, 0.4004]], "relaxed_in": "r²SCAN+rVV10", "starting_structure": "a measured one from the Crystallography Open Database"}, "values": {"curie_temperature_K": null}, "ground_state": {"method": "r²SCAN+rVV10", "program": "dft", "energy_above_hull_meV_per_atom": 0, "magnetic_order": "ferromagnetic", "kind_of_order_is_decided_in_this_method": false}, "notes_on_the_results": {"notes": ["Because of the f moments of U, none of the figures below is given as a value.", "They are fitted to E = −Σ J e·e over pairs of unit vectors, so a positive J favours parallel spins. There are 4 couplings, out to 9.2 Å, which take in those of longer bonds. Of the couplings, 2 are too small to tell from none, and taken as none. The fit misses the energies by 0.08 meV per spin, where those energies span 1.8 meV per spin. So large a misfit could hide weak couplings that matter, so the results are rough. The spins are U 2.0 μB, by the orders' net moments. Spin–orbit coupling is left out, and the functional describes the f moments of U badly, so what follows may be far from the truth. One of the orders lies 0.72 meV per spin below the calculated order.", "The chief couplings in meV, each with the first atom's number of such neighbours: U–U +0.53 (2 at 5.83 Å), −0.75 (1 at 5.92 Å).", "All of one atom's couplings add up to: U +0.31 meV.", "Cooled in UppASD, the model ends in a spiral or canted state, 0.75 meV per spin below this order. That gain is 82.9% of the cooled state's energy. In that state the U–U pairs at 5.92 Å that are parallel in this order have a mean cosine of −1.00.", "In a classical Monte Carlo (UppASD) the cooled state orders at 2.4 K, against 7.0 K in mean field. That state isn't the collinear order that was calculated. In one direction its order has next to no stiffness, since its layers or chains are hardly coupled or since couplings cancel, and a lone layer or chain of such spins never quite orders. So the Monte Carlo's figure is only an estimate: the temperature at which the order spreads across the finite sample that was simulated, or across one of its layers. Whether and where the real crystal orders would depend on its anisotropy and on quantum fluctuations, which are left out. The Curie–Weiss temperature is +1.2 K for these classical spins.", "The remaining notes are on the crystal's structure and ground state.", "The magnetic order is undecided, since the lowest states are too close to rank with confidence.", "The gap depends on the order: in r²SCAN+rVV10 and on the same k-points, another state, with opposed spins and no net moment, has a gap that is 0.18 eV wider.", "The ground state's band edges weren't searched for again with spin–orbit coupling, so its gap with that may be too wide."]}, "run_times": {"this_property": ["r²SCAN+rVV10 single point, 11 runs (spin-polarised): from 30 s (24 atoms, 32 k-points) to 89 s (48 atoms, 3×3×3 k-mesh) on 16 vCPUs (AMD EPYC), summing to 11 min.", "UppASD, classical Heisenberg Monte Carlo temperature scan with the model's ground state (2 spins and 3 couplings per cell, supercells of some thousands of spins): 59 s on 16 vCPUs (AMD EPYC).", "Together these used 3.2 vCPU-hours."]}}